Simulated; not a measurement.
{"formula": "Ca3P3N7", "space_group": "P2/c", "property": "lattice thermal conductivity", "of": {"temperature_K": 600}, "method": {"name": "the phonons' Boltzmann equation with three-phonon, four-phonon and isotope scattering, and wave-like tunnelling between branches, on forces from r²SCAN", "program": "The DFT code, phono3py 4.13 and FourPhonon 1.3, with our own scripts for the force constants", "known_error": "In our tests near 300 K, some in PBEsol, crystals that were too anharmonic for this method or had imaginary modes came out at 0.3 to 4 times the measured value."}, "notes": ["The crystal is taken as perfectly ordered, and any mixing of its elements on one kind of site, as in a solid solution, would usually lower the conductivity, and greatly if their masses differ widely.", "An element's sites are numbered in the order in which the structure lists them.", "Wavevectors q are in the reciprocal axes of the conventional cell.", "The remaining notes are on the crystal's structure and ground state.", "The gap in r²SCAN is typically 20 to 30% too narrow, by our tests."], "caution": "Some of these results are doubtful; see the notes after them.", "structure": {"cell": {"a": 6.635, "b": 7.141, "c": 7.005, "beta": 104.67}, "sites": [["Ca", "2e", 0, 0.0276, 0.25], ["Ca", "4g", 0.2328, 0.4011, 0.935], ["P", "2f", 0.5, 0.1419, 0.25], ["P", "4g", 0.3197, 0.2102, 0.5754], ["N", "2f", 0.5, 0.6954, 0.25], ["N", "4g", 0.0969, 0.2886, 0.5728], ["N", "4g", 0.3192, 0.0196, 0.0976], ["N", "4g", 0.3791, 0.2805, 0.3684]], "relaxed_in": "r²SCAN", "starting_structure": "a guess, made by putting other elements into another crystal's structure, and relaxing or resizing it with learned potentials"}, "values": {"conductivity_W_per_m_K": null}, "ground_state": {"method": "r²SCAN", "program": "dft", "energy_above_hull_meV_per_atom": 16, "magnetic_order": "none"}, "notes_on_the_results": {"notes": ["The conductivity isn't settled, since at 600 K the calculated widths of its phonons are on average 12.2% of their frequencies, and we trust this perturbation theory only up to 8%. Without four-phonon scattering, whose calculated rates are unsure once they are so high, the mean width would be 7.8%. The fitted force constants give no imaginary phonon.", "The solution itself came to 1.52 W/(m K), as a mean over directions. That and the figures below may be far off, and count as no values. In our tests, crystals that were too anharmonic mostly came out at 0.4 to 0.9 times their measured conductivities, but CuI at 4 times. The force constants were fitted to the forces in 70 randomly displaced supercells, with Born charges found by perturbation theory with r²SCAN.", "By direction, the solution came to 1.57 W/(m K) along a, 0.93 along b and 2.19 along c, and its principal values are 0.93, 1.38 and 2.24. The lowest lies along b.", "The heat capacity is 2.89 MJ/(m³ K). In displacements as large as classical thermal motion's, the cubic forces are 17% of the harmonic ones. The strongest bonds set that figure, which says little of a loosely held atom. Over all the modes, most of which carry little heat, the phonons' widths are on average 12.2% of their frequencies, and would be 7.8% without four-phonon scattering. Four-phonon collisions make 25% of the scattering of those that carry the heat.", "Half of the heat is carried by phonons below 163 cm⁻¹, and nine tenths below 762, in a spectrum that reaches 1212 and whose widest gap runs from 861 to 965. Half is carried by free paths of over 1.0 nm, in modes that hold 3.6% of the heat capacity. Half is carried by phonons that are faster than 2.7 km/s, and half by those that live longer than 0.40 ps. These medians follow whichever modes still carry the heat, so more scattering can raise them. Those figures are of the mean over directions. In the worst one, half of the heat is carried by modes that hold 0.19% of the heat capacity, and the carriers' velocities have a median component that way of 2.5 km/s, and their lifetimes a median of 0.59 ps. In the best, those are 3.9%, 2.3 km/s and 0.38 ps.", "By frequency, in steps of 200 cm⁻¹ from zero, the shares of the heat are 52, 12, 19, 9, 3 and 6%. By branch, counted from the lowest at each wavevector, the first 6 carry 13, 18, 7, 2, 3 and 1%, and the other 72 together 55%.", "These are the 8 modes with the largest shares of the heat on this mesh of 175 wavevectors, each with its number of equivalent wavevectors, its frequency, speed and lifetime, and their joint share: branch 2 at q = (0, 0, 1/5), ×2, 47 cm⁻¹, 5.6 km/s, 2.5 ps, 3.6%; branch 3 at q = (0, 1/5, 0), ×2, 64 cm⁻¹, 6.2 km/s, 1.8 ps, 3.0%; branch 2 at q = (1/7, 0, 0), ×2, 37 cm⁻¹, 4.9 km/s, 4.0 ps, 3.0%; branch 2 at q = (1/7, 0, −1/5), ×2, 45 cm⁻¹, 4.3 km/s, 3.2 ps, 2.5%; branch 2 at q = (0, 1/5, 0), ×2, 38 cm⁻¹, 3.8 km/s, 3.5 ps, 2.2%; branch 1 at q = (0, 0, 1/5), ×2, 34 cm⁻¹, 4.3 km/s, 2.2 ps, 1.8%; branch 3 at q = (1/7, 0, 0), ×2, 64 cm⁻¹, 7.8 km/s, 0.93 ps, 1.8%; branch 1 at q = (1/7, 0, −1/5), ×2, 44 cm⁻¹, 4.1 km/s, 2.4 ps, 1.8%. The modes nearest Γ also stand for the longer waves that the mesh misses, so their shares, and those of the lowest frequencies, depend on the mesh. The four-phonon rates are sampled at random, so the lifetime and share of a mode that is scattered mostly that way can be far off.", "It would be 19% higher without four-phonon scattering, the same with one isotope of each element, and the same by relaxation times, which treat every collision as resisting the flow. Tunnelling between modes gives 57% of it, or 0.86 W/(m K), which is left out of the shares of the heat above. Our own correction for the longest sound waves, which phono3py's mesh samples poorly, gives 5% of the conductivity. In grains of 100 nm, whose walls scatter every phonon, it is 1.49 W/(m K), or 98% as much. That includes 0.86 W/(m K) of tunnelling, which was calculated again with the walls' scattering added to the modes' widths. Of the heat in those grains, tunnelling aside, half is carried below 190 cm⁻¹ and nine tenths below 773, and the lowest three branches carry 36%. With tunnelling, the conductivity within such a grain is 1.53 W/(m K) along a, 0.92 along b and 2.16 along c. Tunnelling isn't calculated again for the mean values without four-phonon scattering and with one isotope of each element, but is held at 0.86 W/(m K).", "By the fitted force constants, the lowest optical mode at Γ is 80 cm⁻¹, with 73% of its kinetic energy on N (42% on N4 and 18% on N2) and 20% on P (11% on P2); and the lowest mode of the waves that double the cell, at q = (0, 1/2, 0), is 14 cm⁻¹, with 61% of its kinetic energy on N (28% on N4 and 25% on N2), 22% on P (11% on P2 and 10% on P1) and 17% on Ca (17% on Ca2). Under 40 cm⁻¹ the fit can be off by tens of cm⁻¹, and can hide a weak instability. A mode can be low because its atoms are heavy, so these shares needn't show which atom is held most loosely.", "At 600 K its phonons are strongly damped. Heat then also shifts their frequencies, which is left out, and can change the value by a third or more.", "In its harmonic spectrum, by frozen waves, a mode at Γ or on the zone's boundary is too soft, beside the calculation's noise, to be sure of its frequency or that it's real."]}, "run_times": {"this_property": ["Drawing of randomly displaced supercells: 3 s on 4 vCPUs (Intel Xeon).", "r²SCAN single point, 74 runs: from 7 s (78 atoms, 4 k-points) to 35 s (130 atoms, 2×2×2 k-mesh) on 16 vCPUs (AMD EPYC), summing to 18 min.", "r²SCAN DFPT permittivity and Born charges with their ground state (26 atoms, 36 k-points, further k-points of its own for the field's response): 13 s on 16 vCPUs (AMD EPYC).", "phono3py and FourPhonon, phonon Boltzmann transport with three-phonon scattering and randomly sampled four-phonon processes, after a fit of force constants to given forces (26 atoms, 175 three-phonon q-points): 8.0 min on 16 vCPUs (AMD EPYC).", "Together these used 7.1 vCPU-hours."]}}